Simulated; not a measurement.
{"formula": "La6AmO12", "space_group": "R-3", "property": "orbital make-up of the electronic states", "method": {"name": "r²SCAN, with Löwdin's projections of the states", "program": "our DFT code", "known_error": "In our tests on 61 crystals, our DFT code and VASP agreed within 0.05 eV on a centre and 1 point on a share nine times in ten, but another choice of orbitals often changes a share by 10 to 60% of itself, and typically moves a centre by 0.1 eV, or by 0.3 for an early metal's d and 0.7 for a metal's p."}, "notes": ["Our DFT code projects the states on free atoms' orbitals, made orthogonal by Löwdin's method, and our own script averages over energy, so counts and shares are approximate.", "A shell's centre is the mean energy of the middle 80% of its filled states, over all its element's atoms, and its marks are the means around their 10% and 90% points. Its count includes its share of the bonds, so a formally empty shell has one too.", "What a shell has below the lowest energy that is counted, as in the 2s bands of N, O and F, is left out, so its count can be short.", "Energies are from the valence-band top, and states are counted down to −12 eV. A shell may have gaps between its marks, so its centre is a mean and needn't be a level. Weight in a distant band can pull a mark far out, and the centre too.", "In reality the 5f states of Am are much changed by spin–orbit coupling and by correlation, which are left out, so their figures are only a rough guide.", "The shares of the highest filled and the lowest empty state are means over any states that are degenerate with them. Those within 0.3 eV can differ, since a flatter band nearby can outweigh that state.", "The rest of the states lies in shells that aren't named, such as most elements' outer s, or in no orbital, as between the atoms. Most metals' empty p shells aren't projected on, so their neighbours' counts and shares take in part of that weight.", "The d shells of La and Am are wide enough to take in part of the neighbours' states, so their weight in the filled states can be too high.", "The f shell of La is empty in the free atom, so its count is mixed in from other states, and its weight in the filled states depends much on the projection.", "The remaining notes are on the crystal's structure and ground state.", "Nearly all the compounds of Am from which the hull is built are copies of like elements' compounds, so a missing competing phase is likelier than usual.", "A partly filled 5f shell has several states in r²SCAN, and a calculation can end in one that is up to 0.1 eV per atom above the lowest, with another gap and another ranking of the magnetic orders. In our tests against measurement, r²SCAN bound trivalent americium too weakly, by about 0.8 eV for each Am atom, and tetravalent by 0.4. So it can make americium divalent where it really isn't.", "r²SCAN puts the filled 5f levels of americium too high and the empty ones too low, so the real gap may be much wider than r²SCAN's, as it was by 1.5 to 2 eV in our tests of three dioxides.", "r²SCAN can choose the wrong magnetic order, or give one to a crystal that really has none."], "caution": "The crystal's structure or ground state is in some doubt; see the notes after the results.", "values": {"filled_shells": {"La 5d": {"electrons_per_atom": 1.1, "centre_eV": -1.97, "lower_mark_eV": -3.0, "upper_mark_eV": -0.9}, "La 4f": {"electrons_per_atom": 0.2, "centre_eV": -1.02, "lower_mark_eV": -2.3, "upper_mark_eV": -0.3}, "Am 6d": {"electrons_per_atom": 1.5, "centre_eV": -3.05, "lower_mark_eV": -3.4, "upper_mark_eV": -2.1}, "Am 5f": {"electrons_per_atom": 5.7, "centre_eV": -1.57, "lower_mark_eV": -2.8, "upper_mark_eV": -0.1}, "O 2p": {"electrons_per_atom": 4.7, "centre_eV": -1.64, "lower_mark_eV": -3.0, "upper_mark_eV": -0.5}}, "shares_within_0.3_eV_of_the_valence_band_top_percent": {"O 2p": 69, "Am 5f": 21, "La 4f": 4, "La 5d": 2, "the rest": 4}, "shares_within_0.3_eV_of_the_conduction_band_bottom_percent": {"Am 5f": 64, "O 2p": 31, "La 5d": 1, "La 4f": 1, "the rest": 2}, "shares_of_the_highest_filled_state_percent": {"O 2p": 50, "Am 5f": 43, "La 5d": 2, "La 4f": 2, "the rest": 3}, "shares_of_the_lowest_empty_state_percent": {"Am 5f": 65, "O 2p": 30, "La 5d": 2, "La 4f": 1, "the rest": 2}}, "structure": {"cell": {"a": 10.436, "c": 10.015}, "sites": [["La", "18f", 0.0447, 0.254, 0.6465], ["Am", "3a", 0, 0, 0], ["O", "18f", 0.0359, 0.2264, 0.4035], ["O", "18f", 0.0423, 0.1893, 0.8933]], "relaxed_in": "r²SCAN", "starting_structure": "a guess, made by putting other elements into another crystal's structure, with its cell estimated from like compounds, by learned potentials and a fit to DFT's volumes"}, "ground_state": {"method": "r²SCAN", "program": "our DFT code", "energy_above_hull_meV_per_atom": 0, "magnetic_order": "antiferromagnetic", "kind_of_order_is_decided_in_this_method": false}, "notes_on_the_results": {"notes": ["The remaining notes are on the crystal's structure and ground state.", "The ground state's moments on americium are the spins alone, without the orbital moments that spin–orbit coupling brings. The real moments on americium, and their order, may be quite different, or they may vanish.", "The magnetic order is undecided, since the lowest states are too close to rank with confidence.", "The gap depends on the order: in r²SCAN and on the same k-points, another state, with a net moment of 3.0 μB per formula unit, has a gap that is 0.08 eV narrower.", "The ground state's band edges weren't searched for again with spin–orbit coupling, so its gap with that may be too wide."]}, "run_times": {"this_property": ["Our DFT code, r²SCAN single point with density of states (38 atoms, 4×4×4 k-mesh, 7×7×7 k-mesh for the density of states, spin-polarised): 3.8 min on 16 vCPUs (Intel Xeon)."]}}